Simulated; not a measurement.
{"formula": "TiW7", "space_group": "Im-3m", "property": "dilute substitutional solute", "of": {"solute": "Hf"}, "method": {"name": "r²SCAN supercell, relaxed in a fixed cell and corrected for its strain", "program": "dft", "known_error": "In pure non-magnetic metals, plain r²SCAN missed 22 measured heats of solution by 0.13 eV on average and up to 0.5, 32 changes of volume by 0.6 Å³ and up to 3.8, with transition metals' the worst, and 18 bindings with a vacancy by 0.07 eV and up to 0.2, and all three heats at saturation were 0.3 to 0.7 eV too high; no compound was checked."}, "notes": ["One atom of Hf took the place of one of Ti or W in a supercell of 64 atoms that repeats every 11.0 Å, and the atoms were relaxed in the fixed cell. Each of three unlike sites was calculated.", "No site between the atoms was calculated. Each relaxation kept its starting symmetry, so a lower form with less would have been missed. Zero-point motion and the entropy of vibrations are left out.", "Only the kinds of vacancy beside the solute were calculated, and the host's commonest may be another.", "An element's sites are numbered in the order in which the structure lists them.", "The values leave out spin–orbit coupling."], "values": {"replaces": "Ti", "heat_of_solution_from_its_element_eV": 0.29, "chemical_potential_of_the_replaced_atom_for_that_heat_from_its_element_eV": -0.34, "heat_of_solution_at_saturation_eV": 0.74, "change_of_volume_Å3_per_solute_atom": 4.0, "strongest_binding_with_a_neighbouring_vacancy_that_is_not_rare_at_that_chemical_potential_eV": 0.22, "that_vacancy_is_of": "W"}, "structure": {"cell": {"a": 6.325}, "sites": [["Ti", "2a", 0, 0, 0], ["W", "6b", 0, 0.5, 0.5], ["W", "8c", 0.25, 0.25, 0.25]], "relaxed_in": "r²SCAN", "starting_structure": "an ordered model of a disordered alloy, made by putting other elements into a structure from the Materials Project or the Crystallography Open Database and relaxing it with the learned potential PET-OMat"}, "ground_state": {"method": "r²SCAN", "program": "dft", "energy_above_hull_meV_per_atom": 7, "magnetic_order": "none"}, "notes_on_the_results": {"notes": ["Its heat of solution on Ti is 0.29 eV, counted from hcp Hf (space group P6_3/mmc). That is for the growth of the host that favours the solute most, with a chemical potential, counted from the element at 0 K, of −0.34 eV for Ti, in equilibrium with solid TiW₈ from OQMD. It would be 0.54 eV on W2 and 0.64 eV on W1, in the growth that favours each. At saturation the heat on Ti is 0.74 eV, with chemical potentials, counted from the elements at 0 K, of −0.45 eV for Hf and −0.34 eV for Ti, in equilibrium with solid TiW₈ from OQMD and solid HfW₂ from the Materials Project. That heat depends on how stable solid TiW₈ really is, for which only a predicted structure was used. The higher that is, the less dissolves.", "Relaxing moves the nearest atoms: 14 W by 0.03 Å outwards on average. By the cell's stress and the host's bulk modulus, each atom of Hf would swell the crystal by 4.0 Å³, or 25% of a mean atom's volume. No moment was put on the solute.", "Its binding energy with a vacancy of W2 at 2.74 Å is 0.22 eV, so they attract. There the Hf, which is on Ti, moves 0.15 Å towards the empty site. With other neighbours it is −0.04 eV for W1 at 3.16 Å. Each is counted from the solute and the vacancy in cells of their own, with every cell corrected for its strain. A lone vacancy takes 3.94 eV on W2 and 4.62 eV on W1, in the growth for which the heat of solution is given. A kind that takes over 0.3 eV more than the cheapest is rare, and its binding doesn't count.", "The remaining notes are on the crystal's structure and ground state.", "The crystal lies 7 meV per atom above another structure of this formula, one from OQMD in space group P4/mmm."]}, "run_times": {"this_property": ["Choice of a supercell: 2 s on 16 vCPUs (AMD EPYC).", "r²SCAN single point, 3 runs (8 atoms, 12×12×12 k-mesh): 10 to 13 s each on 4 vCPUs (AMD EPYC), summing to 36 s.", "r²SCAN single point, 14 runs: from 39 s (64 atoms, 3×3×3 k-mesh, spin-polarised) to 3.7 min (63 atoms, 6×6×6 k-mesh) on 16 vCPUs (AMD EPYC), summing to 22 min.", "r²SCAN relaxation in a fixed cell, 14 runs (3×3×3 k-mesh): from 22 s (64 atoms, 3 steps) to 85 s (63 atoms, 6 steps) on 16 vCPUs (AMD EPYC), summing to 11 min.", "Together these used 8.8 vCPU-hours.", "Its runs, timed or not, include those on the perfect crystal, but not any shared ones behind its elements' energies and its competing phases."]}}